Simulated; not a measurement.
{"formula": "BiZnF5", "space_group": "P2_1/c", "property": "Bader charges", "method": {"name": "r²SCAN, with Bader's analysis of the density", "program": "our DFT code", "known_error": "In our tests on over 100 crystals, our DFT code's and VASP's mean charges of an element differed by 0.01 e in the median, and by about 0.3 e at most, in perchlorates, where our DFT code's match a calculation with all the electrons."}, "notes": ["A Bader charge is not an oxidation state: in a salt it's usually smaller, and in an alloy it also counts how the atoms share the space.", "Our own script averages the atoms' charges, and gives any maximum of the density on a bond between two like atoms of a non-metal or metalloid to those atoms.", "The values leave out spin–orbit coupling.", "The remaining notes are on the crystal's structure and ground state.", "Without spin–orbit coupling, the gap in r²SCAN of a compound of Pb, Bi or Po can be far wider than the real one, as it is in PbTe and Bi₂Te₃.", "With spin–orbit coupling a gap in r²SCAN is usually too narrow, so it needn't be nearer the real one than the gap without."], "values": {"mean_charges_e": {"Bi": 2.26, "Zn": 1.53, "F": -0.76}, "mean_basin_volumes_Å3": {"Bi": 18.7, "Zn": 8.8, "F": 14.2}}, "structure": {"cell": {"a": 4.919, "b": 9.944, "c": 8.16, "beta": 94.99}, "sites": [["Bi", "4e", 0.0475, 0.2428, 0.4013], ["Zn", "4e", 0.4491, 0.5096, 0.3001], ["F", "4e", 0.1291, 0.6321, 0.33], ["F", "4e", 0.2317, 0.1543, 0.6974], ["F", "4e", 0.228, 0.6039, 0.7029], ["F", "4e", 0.3401, 0.1038, 1.0011], ["F", "4e", 0.4475, 0.1287, 0.3755]], "relaxed_in": "r²SCAN", "starting_structure": "a calculated one from the Alexandria database"}, "ground_state": {"method": "r²SCAN", "program": "our DFT code", "energy_above_hull_meV_per_atom": 63, "magnetic_order": "none"}, "run_times": {"this_property": ["Our DFT code, r²SCAN single point with Bader charges (28 atoms, 108 k-points): 34 s on 16 vCPUs (Intel Xeon)."]}}